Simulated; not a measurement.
{"formula": "La3CeO4Se3", "space_group": "Amm2", "property": "relaxed structure and formation energy", "method": {"name": "r²SCAN", "program": "dft", "known_error": "On oxides and halides in our tests, it missed measured formation enthalpies by 0.07 eV per atom and volumes by 1% on average. Its competing phases and elements may have used any of our builds. Put on one zero, their energies agreed within 0.13 meV per atom in nine of ten, but about one magnetic run in fifty ended in another state."}, "notes": ["A learned potential took the relaxation's first steps, and DFT finished it. No distortion of lower symmetry was looked for, except any that an order of spins or orbitals brings, so the crystal may be unstable against one.", "The hull is built from a list of measured and predicted phases of these elements, in the same method. Most of those were relaxed by a learned potential and then loosely by DFT, which in a few left the potential's cell as it was.", "The states at the Fermi level are averaged over about 0.1 eV.", "A label such as La1 counts that element's sites, in the structure's order.", "The formation energy is relative to double hcp La, fcc Ce, O₂ molecules and trigonal Se.", "Our list of phases has no other structure of this formula, so none was compared.", "r²SCAN leaves the 4f electron of trivalent Ce at the Fermi level, which can make an insulator a metal. A partly filled 4f shell has several states in r²SCAN, and a calculation can end in one that is up to 0.1 eV per atom above the lowest.", "Without a U, r²SCAN can turn an insulating oxide or halide with moments into a metal.", "r²SCAN can give a metal moments that are too large, or that the real one lacks, and can choose the wrong order.", "The moment on Ce is the spin alone, without the orbital moment, which opposes the spin and is usually larger."], "caution": "Some of these results are doubtful; see the notes after them.", "structure": {"cell": {"a": 8.555, "b": 4.091, "c": 13.187}, "sites": [["La", "2a", 0, 0, 0], ["La", "4c", 0.2374, 0, 0.3145], ["Ce", "2b", 0.5, 0, 0.9806], ["O", "2a", 0, 0, 0.4128], ["O", "2b", 0.5, 0, 0.3847], ["O", "4c", 0.2459, 0, 0.9109], ["Se", "2a", 0, 0, 0.6891], ["Se", "4c", 0.3542, 0, 0.6406]], "relaxed_in": "r²SCAN", "before_relaxation": {"source": "a calculated one from the Open Quantum Materials Database", "space_group": "Amm2", "cell": {"a": 8.52, "b": 4.092, "c": 13.178}, "sites": [["La", "2a", 0, 0, 0], ["La", "4c", 0.2376, 0, 0.315], ["Ce", "2b", 0.5, 0, 0.9841], ["O", "2a", 0, 0, 0.4131], ["O", "2b", 0.5, 0, 0.3836], ["O", "4c", 0.2426, 0, 0.9097], ["Se", "2a", 0, 0, 0.6881], ["Se", "4c", 0.3508, 0, 0.6417]]}}, "values": {"formation_energy_eV_per_atom": -3.11, "energy_above_hull_meV_per_atom": 13, "cohesive_energy_eV_per_atom": 6.27, "band_gap_eV": 0.0, "states_at_fermi_level_per_eV_per_atom": 0.13, "unenhanced_sommerfeld_coefficient_mJ_per_K2_per_mol_of_atoms": 0.31, "density_g_per_cm3": 6.17, "volume_Å3_per_atom": 20.98, "magnetic_order": "antiferromagnetic", "kind_of_order_is_decided_in_this_method": false, "net_moment_μB_per_formula_unit": 0.0, "dimensions_of_bonding": 3, "is_polar": true, "nearest_neighbours_Å": {"La–O": 2.35, "Ce–O": 2.36, "Se–Se": 2.49}, "neighbours": {"La1": "4 O (2 at 2.35 and 2 at 2.41 Å) and 2 Se at 3.22 Å [5 more Se at 4.10 Å]", "La2": "4 O (3 at 2.41 and 1 at 2.43 Å) and 4 Se (2 at 3.23 and 2 at 3.32 Å)", "Ce": "4 O (2 at 2.36 and 2 at 2.40 Å) and 4 Se at 3.19 Å", "O1": "4 La (2 at 2.35 and 2 at 2.41 Å)", "O2": "2 Ce at 2.40 Å and 2 La at 2.43 Å", "O3": "1 Ce at 2.36 Å and 3 La at 2.41 Å", "Se1": "2 Se at 3.10 Å and 6 La (2 at 3.22 and 4 at 3.32 Å)", "Se2": "2 Se at 2.49 and 3.10 Å, 2 Ce at 3.19 Å and 2 La at 3.23 Å"}, "shortest_distances_of_other_pairs_Å": {"La–Ce": 3.75, "La–La": 3.78}, "lowest_mixture_of_other_formulas": [{"formula": "La4O4Se3", "space_group": "Amm2", "share_of_atoms": 0.75, "formation_energy_eV_per_atom": -3.128, "structure_is_from": "the Materials Project"}, {"formula": "Ce4O4Se3", "space_group": "Pbam", "share_of_atoms": 0.25, "formation_energy_eV_per_atom": -3.111, "structure_is_by_analogy": true}], "energy_above_that_mixture_meV_per_atom": 13}, "notes_on_the_results": {"notes": ["Through its 4 O and 2 Se, La1 shares edges with 8 La, and corners with 4 La (La–Se–La 141°) and 2 Ce. Through its 4 O and 4 Se, La2 shares faces with 3 La, edges with 3 La and 3 Ce, and corners with 5 La and 2 Ce. Through its 4 O and 4 Se, Ce shares faces with 2 Ce, edges with 6 La, and corners with 6 La.", "The Ce₄O₄Se₃ in the mixture lies 59 meV per atom below a measured form, which is in space group Amm2 (COD 4305044).", "The magnetic order is undecided, since the states that were compared may fill their orbitals differently.", "Any gap is under 0.05 eV. Its Fermi level lies about 0.2 eV above a gap of about 1.7 eV, with 2 electrons between them for every 22 atoms."]}, "run_times": {"relaxation_and_ground_state": ["The learned potential PET-MAD, first guess at the structure, which DFT may not use (11 atoms): 12 s on 4 vCPUs (Intel Xeon).", "r²SCAN single point, 5 runs (11 atoms, spin-polarised): from 49 s (48 k-points) to 91 s (160 k-points, light settings) on 4 vCPUs, summing to 5.9 min.", "r²SCAN single point, 6 runs (spin-polarised): from 25 s (22 atoms, 72 k-points, light settings) to 7.0 min (22 atoms, 192 k-points) on 16 vCPUs (Intel Xeon), summing to 14 min.", "r²SCAN relaxation, 4 runs (spin-polarised): from 5.0 min (11 atoms, 162 k-points, 9 steps) to 10 min (11 atoms, 400 k-points, 7 steps) on 16 vCPUs, summing to 30 min.", "r²SCAN single point (11 atoms, 144 k-points, light settings): 17 s on 4 vCPUs (Intel Xeon).", "r²SCAN single point, 2 runs (22 atoms, spin-polarised, light settings): 24 s (72 k-points) and 29 s (96 k-points) on 16 vCPUs (AMD EPYC).", "r²SCAN single point with band energies (22 atoms, 192 k-points, bands at 119 k-points, spin-polarised): 3.4 min on 16 vCPUs (AMD EPYC).", "Together these used 13 vCPU-hours."]}}